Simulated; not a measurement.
{"formula": "UCu2Si2", "space_group": "I4/mmm", "property": "magnetic ground state among collinear orders", "method": {"name": "r²SCAN", "program": "dft", "known_error": "On compounds of Ce, Yb and the actinides in our tests, it told rightly whether a magnet has a net moment or is an antiferromagnet in 29 of 41, and gave moments to 30 of 43 that have no magnetic order."}, "notes": ["The moments are spins alone, and a site's is that within a sphere whose radius is about 0.4 of its atom's shortest bond.", "The values with spin–orbit coupling rest on a further run, with no atom moved and the spins started along c. All the others leave it out.", "A partly filled 5f shell has several states in r²SCAN, and a calculation can end in one that is up to 0.1 eV per atom above the lowest, with another gap and another ranking of the magnetic orders. In our tests, r²SCAN's volumes for metals with moments on uranium ran from 4% too small to 7% too large.", "The moments on uranium are the spins alone, without the orbital moment, which opposes the spin and is usually as large or larger. The real moments on uranium, and their order, may be quite different, and in many such metals they vanish.", "DFT can miss strong correlation in the 5f bands of uranium, so the real states at the Fermi level may be quite different.", "r²SCAN can give a metal moments that are too large, or that the real one lacks, and can choose the wrong order."], "caution": "Some of these results are doubtful; see the notes after them.", "structure": {"cell": {"a": 3.983, "c": 9.992}, "sites": [["U", "2a", 0, 0, 0], ["Cu", "4d", 0, 0.5, 0.25], ["Si", "4e", 0, 0, 0.3807]], "relaxed_in": "r²SCAN", "starting_structure": "a measured one from the Crystallography Open Database"}, "values": {"magnetic_order": "antiferromagnetic", "kind_of_order_is_decided_in_this_method": true, "net_moment_μB_per_formula_unit": 0.0, "site_moments_μB": {"U": [2.34, -2.34]}, "with_spin_orbit": {"sizes_of_spin_moments_μB": {"U": 2.17}}, "without_it_on_the_same_k_points": {"sizes_of_spin_moments_μB": {"U": 2.34}}, "list_of_orders": [{"order": "the ground state's order (spins opposed in none of the U–U pairs at 3.98 Å and all at 5.75 Å)", "energy_meV_per_magnetic_atom": -141}, {"order": "spins opposed in half of the U–U pairs at 3.98 Å and half at 5.75 Å", "energy_meV_per_magnetic_atom": -123}, {"order": "spins opposed in all of the U–U pairs at 3.98 Å and half at 5.75 Å", "energy_meV_per_magnetic_atom": -64}, {"order": "parallel spins", "energy_meV_per_magnetic_atom": 0}]}, "measured": ["The measured magnetic order of its U atoms is ferromagnetic, at 2 K, by magnetisation measurements, on a single crystal (Matsuda et al., Journal of the Physical Society of Japan, 2005).", "The measured net moment is 1.75 μB per formula unit, at 2 K, by magnetisation measurements, on a single crystal (Matsuda et al., Journal of the Physical Society of Japan, 2005). In U the orbital moment opposes the spin and is often the larger, so the measured moment can't be compared with a calculated spin, and any nearness of the two is chance.", "A real order can be non-collinear, or repeat over a longer distance than any of the few arrangements that are calculated.", "A measured moment includes the orbital part, which a calculation without spin–orbit coupling leaves out.", "Measured: net moment 0.35 μB/atom (at 2 K, by magnetisation measurements, on a single crystal).", "Measured: saturation moment per atom 0.31 μB (single crystal, 4.2 K, magnetisation)."], "ground_state": {"method": "r²SCAN", "program": "dft", "energy_above_hull_meV_per_atom": 0}, "notes_on_the_results": {"notes": ["By their coarse meshes of k-points, the list's energies can be several meV off.", "Spins are parallel out to 5.63 Å, and opposed in all of the U–U pairs at 5.74 Å and in none at 7.97 Å. The spins form alternating (001) layers, 5.0 Å apart.", "This is the lowest state found from five collinear starts. The list's distances and energies, per U, are from rougher runs with fewer k-points, on the structure relaxed from parallel spins. With the two compared states relaxed and with the full k-points, this state lies 5.2 meV per U below parallel spins. The list leaves out the state without moments, which lies at +859.", "The list's differences are far larger than the final runs', so its states probably have other fillings of the orbitals, and those differences aren't couplings of the spins."]}}